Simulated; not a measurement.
{"formula": "Fe2CoB2", "space_group": "P4/mbm", "property": "orbital make-up of the electronic states", "method": {"name": "r²SCAN, with Löwdin's projections of the states", "program": "our DFT code", "known_error": "In our tests on 61 crystals, our DFT code and VASP agreed within 0.05 eV on a centre and 1 point on a share nine times in ten, but another choice of orbitals often changes a share by 10 to 60% of itself, and typically moves a centre by 0.1 eV, or by 0.3 for an early metal's d and 0.7 for a metal's p."}, "notes": ["Our DFT code projects the states on free atoms' orbitals, made orthogonal by Löwdin's method, and our own script averages over energy, so counts and shares are approximate.", "A shell's centre is the mean energy of the middle 80% of its filled states, over all its element's atoms, and its marks are the means around their 10% and 90% points. Its count includes its share of the bonds, so a formally empty shell has one too.", "Energies are from the Fermi level, and states are counted down to −12 eV, or −17 for B 2p. A shell may have gaps between its marks, so its centre is a mean and needn't be a level. Weight in a distant band can pull a mark far out, and the centre too.", "Densities of states are of both spins, and are converged to about 5%, except beside narrow peaks and in dips. Those at the Fermi level are averaged over about 0.1 eV, so beside a steep edge they take in its tail.", "The rest of the states lies in shells that aren't named, such as most elements' outer s, or in no orbital, as between the atoms. Most metals' empty p shells aren't projected on, so their neighbours' counts and shares take in part of that weight.", "The remaining notes are on the crystal's structure and ground state.", "r²SCAN puts the magnetic metals Cr, Fe and Co too low in energy beside many of their compounds, so one that has been made can seem unstable, most of all where that element is among its competing phases.", "r²SCAN can give a metal moments that are too large, or that the real one lacks, and can choose the wrong order."], "values": {"filled_shells": {"Fe 3d": {"electrons_per_atom": 6.7, "centre_eV": -3.31, "lower_mark_eV": -6.0, "upper_mark_eV": -1.1}, "Co 3d": {"electrons_per_atom": 7.7, "centre_eV": -3.04, "lower_mark_eV": -5.4, "upper_mark_eV": -1.1}, "B 2p": {"electrons_per_atom": 2.8, "centre_eV": -5.14, "lower_mark_eV": -9.0, "upper_mark_eV": -1.7}}, "states_at_the_fermi_level_per_eV_per_atom": 0.51, "mean_states_per_eV_per_atom_in_ranges_from_the_fermi_level": {"−1.5 to 0 eV": 0.49, "−0.3 to 0 eV": 0.45, "0 to 0.3 eV": 0.51, "0 to 1.5 eV": 0.62}, "shares_at_the_fermi_level_percent": {"Fe 3d": 57, "Co 3d": 25, "B 2p": 13, "the rest": 6}, "states_at_the_fermi_level_per_eV_per_atom_of_its_element": {"Fe 3d": 0.72, "Co 3d": 0.64, "B 2p": 0.16}}, "structure": {"cell": {"a": 5.461, "c": 2.908}, "sites": [["Fe", "4g", 0.1742, 0.6742, 0], ["Co", "2b", 0, 0, 0.5], ["B", "4h", 0.3833, 0.8833, 0.5]], "relaxed_in": "r²SCAN", "starting_structure": "a calculated one from the Alexandria database"}, "ground_state": {"method": "r²SCAN", "program": "our DFT code", "energy_above_hull_meV_per_atom": 27, "magnetic_order": "ferromagnetic"}, "notes_on_the_results": {"notes": ["Within 1.5 eV of the Fermi level the density of states, per eV and atom and averaged over about 0.1 eV, is highest (0.83) at +0.90 eV. Within 1.5 eV of the Fermi level it is lowest (0.41) at −1.20 eV."]}, "run_times": {"this_property": ["Our DFT code, r²SCAN single point with density of states (10 atoms, 588 k-points, 3,312-point k-mesh for the density of states, spin-polarised): 28 s on 16 vCPUs (AMD EPYC)."]}}